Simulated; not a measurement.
{"formula": "PbAl2I2Br6", "space_group": "C2/m", "property": "band gap", "method": {"name": "HSE06, without phonons or spin–orbit coupling, but for the values that name the coupling", "program": "dft", "known_error": "In our tests on ten halides of Tl or Pb, HSE06 without spin–orbit coupling missed the measured gap by 0.3 eV on average, either way."}, "notes": ["The change that spin–orbit coupling makes to the gap is from HSE06 made self-consistent with it.", "In our tests on five halides of Tl or Pb, HSE06's gap with the coupling was 0.4 to 1.0 eV narrower than the measured one.", "Coordinates of k are in the reciprocal axes of the conventional cell."], "values": {"band_gap_eV": 3.96, "gap_type": "indirect, but nearly direct", "valence_top_at": "Γ", "conduction_bottom_at": "zone-boundary point k = (0, 0, 0.5)", "least_direct_gap_eV": 3.98, "least_direct_gap_at": "zone-boundary point k = (0, 0, 0.5)", "band_gap_with_spin_orbit_eV": 3.12, "least_direct_gap_with_spin_orbit_eV": 3.15}, "structure": {"cell": {"a": 13.614, "b": 8.809, "c": 6.641, "beta": 96.98}, "sites": [["Pb", "2a", 0, 0, 0], ["Al", "4i", 0.1957, 0, 0.6346], ["I", "4i", 0.3736, 0, 0.7815], ["Br", "4i", 0.1918, 0, 0.2822], ["Br", "8j", 0.1072, 0.209, 0.7326]], "relaxed_in": "r²SCAN+rVV10", "starting_structure": "a calculated one, made by putting other elements into a structure from the Materials Project or the Crystallography Open Database and relaxing it with the learned potential PET-OMat"}, "ground_state": {"method": "r²SCAN+rVV10", "program": "dft", "energy_above_hull_meV_per_atom": 30, "band_gap_eV": 3.36, "band_gap_with_spin_orbit_eV": 2.57, "magnetic_order": "none"}, "run_times": {"this_property": ["HSE06 single point with band energies, 2 runs (11 atoms): 15 s (18 k-points, bands at 4 k-points) and 15 s (12 k-points, bands at 2 k-points) on 16 vCPUs (Intel Xeon).", "HSE06+SOC single point with band energies (11 atoms, 12 k-points, bands at 2 k-points): 91 s on 16 vCPUs (Intel Xeon).", "Together these used 32 vCPU-minutes."]}}